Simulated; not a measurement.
{"formula": "AuTl5Sb2", "space_group": "R-3m", "property": "relaxed structure and formation energy", "method": {"name": "r²SCAN+rVV10", "program": "our DFT code"}, "notes": ["A learned potential took the relaxation's first steps, and DFT finished it. No distortion of lower symmetry was looked for, except any that an order of spins or orbitals brings, so the crystal may be unstable against one.", "The values with spin–orbit coupling rest on a further run, with no atom moved. All the others leave it out. In our tests on six compounds, our DFT code and VASP differed by 0.01 eV per atom on average in the coupling's effect on the formation energy.", "The hull is built from a list of measured and predicted phases of these elements, in the same method. Most of those were relaxed by a learned potential and then loosely by DFT, which in a few left the potential's cell as it was.", "In our tests the cohesive energies of 22 transition metals missed by 0.4 eV per atom on average, and a compound carries its elements' errors in proportion.", "Without spin–orbit coupling, which lowers free atoms of Tl, Pb, Bi and Po, the cohesive energy is too high.", "The states at the Fermi level are averaged over about 0.1 eV.", "A label such as Tl1 counts that element's sites, in the structure's order.", "The formation energy is relative to fcc Au, hcp Tl and rhombohedral Sb.", "Our list of phases has no other structure of this formula, so none was compared."], "values": {"formation_energy_eV_per_atom": -0.019, "energy_above_hull_meV_per_atom": 34, "cohesive_energy_eV_per_atom": 2.67, "band_gap_eV": 0.0, "states_at_fermi_level_per_eV_per_atom": 0.39, "unenhanced_sommerfeld_coefficient_mJ_per_K2_per_mol_of_atoms": 0.91, "density_g_per_cm3": 10.61, "volume_Å3_per_atom": 28.6, "magnetic_order": "none", "formation_energy_with_spin_orbit_eV_per_atom": 0.007, "band_gap_with_spin_orbit_eV": 0.0, "states_at_fermi_level_with_spin_orbit_per_eV_per_atom": 0.42, "dimensions_of_bonding": 3, "is_polar": false, "nearest_neighbours_Å": {"Au–Sb": 2.67, "Tl–Sb": 3.18, "Au–Tl": 3.29, "Tl–Tl": 3.49}, "neighbours": {"Au": "2 Sb at 2.67 Å (180° apart) and 6 Tl at 3.29 Å", "Tl1": "8 Tl (2 at 3.50 and 6 at 3.61 Å) and 6 Sb at 3.60 Å", "Tl2": "4 Sb (3 at 3.18 and 1 at 3.39 Å) and 7 Tl (1 at 3.49, 3 at 3.61 and 3 at 3.65 Å)", "Tl3": "3 Au at 3.29 Å, 8 Tl at 3.49 to 3.65 Å and 3 Sb at 3.66 Å", "Sb": "1 Au at 2.67 Å and 10 Tl at 3.18 to 3.66 Å"}, "lowest_mixture_of_other_formulas": [{"formula": "Tl3Sb", "space_group": "P6_3/m", "share_of_atoms": 0.5, "formation_energy_eV_per_atom": -0.035, "structure_is_from": "our own calculations"}, {"formula": "AuTlSb", "space_group": "Pna2_1", "share_of_atoms": 0.375, "formation_energy_eV_per_atom": -0.095, "structure_is_from": "the Materials Project"}, {"formula": "Tl", "share_of_atoms": 0.125}], "energy_above_that_mixture_meV_per_atom": 34}, "structure": {"cell": {"a": 5.51, "c": 26.106}, "sites": [["Au", "3a", 0, 0, 0], ["Tl", "3b", 0, 0, 0.5], ["Tl", "6c", 0, 0, 0.2321], ["Tl", "6c", 0, 0, 0.3658], ["Sb", "6c", 0, 0, 0.1021]], "relaxed_in": "r²SCAN+rVV10", "before_relaxation": {"source": "a calculated one from the Open Quantum Materials Database", "space_group": "R-3m", "cell": {"a": 5.558, "c": 27.127}, "sites": [["Au", "3a", 0, 0, 0], ["Tl", "3b", 0, 0, 0.5], ["Tl", "6c", 0, 0, 0.2247], ["Tl", "6c", 0, 0, 0.3659], ["Sb", "6c", 0, 0, 0.0989]]}}, "notes_on_the_results": {"notes": ["No moments survive from a start with parallel spins."], "on_the_method": {"known_error": "On compounds with a large volume per atom in our tests, it missed measured formation enthalpies by 0.06 eV per atom and volumes by 1.7% on average. Its competing phases and elements may have used any of our builds. Put on one zero, their energies agreed within 0.13 meV per atom in nine of ten, but about one magnetic run in fifty ended in another state."}}, "run_times": {"relaxation_and_ground_state": ["The learned potential PET-MAD, first guess at the structure, which DFT may not use (8 atoms): 13 s on 4 vCPUs (Intel Xeon).", "Our DFT code, r²SCAN+rVV10 single point, 3 runs (8 atoms): from 7 s (49 k-points, spin-polarised) to 22 s (196 k-points, spin-polarised, light settings) on 4 vCPUs (Intel Xeon), summing to 40 s.", "Our DFT code, r²SCAN+rVV10 relaxation, 2 runs (8 atoms): 15 s (196 k-points, 7 steps) and 28 s (500 k-points, 6 steps) on 4 vCPUs (AMD EPYC 9R45).", "Our DFT code, r²SCAN+rVV10 single point with band energies (8 atoms, 196 k-points, bands at 98 k-points): 11 s on 4 vCPUs (AMD EPYC 9R45).", "Our DFT code, r²SCAN+rVV10 single point with density of states (8 atoms, 108 k-points, 864-point k-mesh for the density of states): 12 s on 4 vCPUs (AMD EPYC 9R45).", "Our DFT code, r²SCAN+rVV10+SOC single point with density of states (8 atoms, 108 k-points, 864-point k-mesh for the density of states): 86 s on 4 vCPUs (Intel Xeon Platinum 8488C).", "Together these used 14 vCPU-minutes."]}}